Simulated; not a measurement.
{"formula": "ScNbO4", "space_group": "P2/c", "property": "core-level shift in X-ray photoemission", "of": {"line": "O 1s", "reference": "IrO₂, in space group 136"}, "method": {"name": "r²SCAN without spin–orbit coupling, with a core electron taken out of one atom in a supercell of 48 atoms, and the valence electrons relaxed (ΔSCF). Our own script subtracts the reference crystal's result", "program": "VASP 6.6.1, with our DFT code and pydefect 0.10.1 for a charged supercell's images", "known_error": "In our tests on 16 lines of oxides with a gap, 11 shifts were 0.4 to 1.5 eV above the measured ones, by 1.1 on average, and the others, which were Ti's and those of the narrow-gap Bi₂O₂Se, were up to 0.8 below them."}, "notes": ["The hole leaves the supercell charged. The screening part includes a correction of +0.51 eV for its periodic images, with the electrons' permittivity of 4.7 to 5.2 that our DFT code gives in r²SCAN.", "Counted from the valence band's top, as the known error's measurements of such crystals are too, a shift tells as much of that top as of the atom's charge. Counted from the Fermi level, as most spectra are, the line would lie higher by up to that top's real distance from the conduction band. The top is r²SCAN's, whose error differs between kinds of state, so a small shift between two crystals with unlike tops may be the functional's.", "The sites of O are numbered as the structure lists them, and a value without a site is the mean over its atoms.", "A positive shift is a higher binding energy than the reference's. The initial-state part is from the level's depth in the ground state, and the screening part is positive where the hole is screened less well than in the reference. Satellites, vibrations and surfaces are left out.", "The level's depth is from the crystal's own cell, and the screening part from two runs of the supercell with the same settings, with the hole and without. There the hole's atom is a species of its own, and the others may have softer PAW files.", "The reference was calculated at its measured structure.", "The remaining notes are on the crystal's structure and ground state.", "In a wide-gap oxide of Ti, V, Nb, Ta, Mo or W, the gap in r²SCAN is typically 0 to 15% below the measured edge of absorption, by our tests."], "structure": {"cell": {"a": 4.821, "b": 5.689, "c": 5.093, "beta": 91.08}, "sites": [["Sc", "2e", 0, 0.1824, 0.25], ["Nb", "2f", 0.5, 0.6838, 0.25], ["O", "4g", 0.236, 0.1144, 0.5928], ["O", "4g", 0.2815, 0.3937, 0.0621]], "relaxed_in": "r²SCAN", "starting_structure": "a calculated one from the Materials Project"}, "values": {"binding_energy_from_the_valence_band_top_eV": 527.6, "binding_energy_shift_eV": -2.4, "initial_state_part_eV": -3.73, "screening_part_eV": 1.34, "binding_energy_from_the_valence_band_top_by_site_eV": {"O1": 527.68, "O2": 527.53}, "binding_energy_shift_by_site_eV": {"O1": -2.32, "O2": -2.47}, "initial_state_part_by_site_eV": {"O1": -3.66, "O2": -3.8}, "screening_part_by_site_eV": {"O1": 1.34, "O2": 1.33}, "counted_from": "the valence band's top", "reference_counted_from": "the Fermi level"}, "ground_state": {"method": "r²SCAN", "program": "our DFT code", "energy_above_hull_meV_per_atom": 0, "magnetic_order": "none"}, "run_times": {"this_property": ["Our DFT code, r²SCAN DFPT permittivity and Born charges with their ground state (12 atoms, 72 k-points, further k-points of its own for the field's response): 8 s on 16 vCPUs (AMD EPYC).", "pydefect, image-charge correction: 1 s on 4 vCPUs (AMD EPYC).", "Its runs, timed or not, include those on its reference."]}}